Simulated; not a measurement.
{"material": "amorphous Sb₂₃Ge₉In₅Se₆₃", "family": "infrared chalcogenide glasses", "design": {"base": "Se", "second": "In", "second_percent": 5, "third": "Sb", "third_percent": 23, "fourth": "Ge", "fourth_percent": 9}, "nominal_atomic_percent": {"Ge": 9.0, "In": 5.0, "Sb": 23.0, "Se": 63.0}, "method": "One cell of this glass, which learned potentials quenched from the melt and DFT then relaxed. One cell's values scatter about the glass's. The melts were cooled under a load, which was chosen to bring six trial glasses near their measured densities. So fast a quench leaves more disorder than a real glass has, and the composition may really crystallise or unmix. VASP then calculated the cells in r²SCAN+rVV10 at one k-point, without spin. A cell counts as relaxed if no force is over 0.15 eV/Å. A learned potential proposes how the ions follow a strain or a field, and directions in which it slides are pinned. That can leave one cell's modulus a fifth too high. The moduli are Voigt's averages, an upper bound. Neighbours are counted within 0.4 Å of the sum of their covalent radii but not across four-membered rings, and their means are over the atoms. The mean bond length averages each kind of bond's median. The formation energy is from the elements' crystals and molecules, whose runs had their own cutoff and k-meshes, with no correction. The electrons' responses are plain r²SCAN's. The spectrum is of independent electrons on a finer mesh, with the empty bands raised by HSE06's shift. Tauc's line is fitted where α is 100,000 to 400,000 per cm. The index is at 1550 nm, from that spectrum alone. The index leaves out the defects' absorption, below the Tauc gap or under 0.25 eV in r²SCAN. A nearly gapless cell's index can be a fifth from the others'.", "check_against_measurements": {"summary": "Against measurements on chalcogenide films and glasses, this method's mean error, and its root-mean-square error in a change, were: density 3% low and 4% (32 cases, and 1 with no value); Young's modulus 14% low and 20% (32 cases); index 7% high and 11% (18 cases); dielectric constant κ 4% high and 24% (8 cases, and 2 with no value); Tauc gap 22% low and 29% (27 cases). Over amorphous materials of all sorts, they were 1% high and 2% for 50 bond lengths, and 1% high and 13% for 53 coordination numbers. Between like materials the Tauc gap did no better than predicting no change. There were too few cases to judge dielectric constant κ. No formation energy or thermal conductivity was compared.", "properties": {"density": {"bar": "met", "least_change_taken_as_resolved": "10%"}, "Young's modulus": {"bar": "missed, with an error in a change of 20%, against a bar of 13% and 44% for predicting no change", "least_change_taken_as_resolved": "22%"}, "refractive index": {"bar": "missed, with an error in a change of 11%, against a bar of 3.5% and 22% for predicting no change", "least_change_taken_as_resolved": "13%"}, "mean bond length": {"bar": "missed, with an error in a change of 2.7% among films, against a bar of 2% and 22% for predicting no change", "least_change_taken_as_resolved": "4%"}, "mean coordination number": {"bar": "missed, with an error in a change of 13% (15% among films), against a bar of 10% and 69% for predicting no change", "least_change_taken_as_resolved": "17%"}}, "failed": {"Tauc gap, between like materials": "an error in a change of 29%, against a bar of 9% and 24% for predicting no change"}}, "atoms_in_the_cell": {"Ge": 9, "In": 5, "Sb": 23, "Se": 63}, "density_g_per_cm3": 4.907, "youngs_modulus_gpa": 15.911, "mean_coordination": 2.66, "mean_bond_length_angstrom": 2.566, "formation_energy_ev_per_atom": -0.24, "bulk_modulus_gpa": 14.489, "shear_modulus_gpa": 6.041, "failures": [], "structure_from_the_learned_potential": {"cubic_cell_side_angstrom": 14.425, "positions_angstrom": {"Ge": [[13.238, 6.085, 9.191], [13.782, 0.964, 12.843], [10.292, 8.257, 8.555], [2.319, 10.982, 14.151], [7.578, 3.311, 9.808], [14.233, 12.698, 6.079], [10.234, 4.508, 7.698], [6.853, 0.36, 3.831], [10.218, 4.857, 0.599]], "In": [[14.352, 0.309, 2.261], [11.73, 9.209, 4.947], [12.187, 13.813, 9.422], [13.416, 10.638, 9.31], [9.094, 0.903, 7.14]], "Sb": [[5.504, 3.185, 2.53], [13.707, 7.123, 2.526], [3.274, 8.58, 6.675], [9.184, 12.031, 11.062], [8.13, 10.933, 3.296], [1.155, 2.093, 7.823], [10.501, 0.651, 1.034], [1.357, 4.94, 5.281], [2.967, 0.343, 14.116], [6.857, 9.209, 7.323], [4.779, 4.642, 11.342], [9.511, 8.745, 1.0], [6.6, 14.185, 12.548], [4.781, 12.252, 5.903], [5.606, 10.559, 13.363], [12.108, 3.936, 4.206], [12.383, 4.194, 12.219], [4.707, 6.698, 3.535], [0.338, 7.869, 12.749], [1.001, 10.51, 3.504], [3.63, 6.659, 14.255], [4.748, 2.599, 8.018], [8.33, 6.794, 12.212]], "Se": [[12.352, 11.85, 11.268], [0.893, 8.914, 9.469], [3.937, 9.722, 0.868], [3.097, 4.634, 3.273], [3.816, 4.088, 13.718], [9.778, 13.084, 8.722], [5.319, 12.995, 3.452], [6.271, 12.746, 0.243], [10.097, 4.946, 2.926], [12.856, 10.577, 3.042], [1.313, 14.362, 12.103], [9.2, 8.895, 4.564], [11.927, 0.735, 6.914], [0.029, 7.533, 7.765], [6.527, 12.242, 10.795], [9.288, 9.185, 12.89], [8.121, 5.911, 0.242], [9.195, 3.313, 6.012], [7.498, 1.396, 1.802], [4.663, 9.355, 8.717], [5.869, 7.44, 12.322], [8.817, 14.041, 4.857], [12.016, 1.397, 3.108], [9.961, 11.329, 1.501], [7.033, 9.134, 1.692], [10.146, 2.735, 13.896], [1.805, 1.904, 1.403], [11.94, 13.134, 5.657], [7.157, 11.744, 6.841], [0.579, 10.468, 6.072], [12.371, 1.419, 11.025], [14.085, 4.536, 2.641], [1.15, 13.707, 4.439], [2.124, 12.868, 1.202], [14.088, 3.087, 13.809], [8.352, 9.215, 9.551], [4.383, 9.959, 4.732], [0.1, 5.165, 10.919], [6.845, 5.241, 3.369], [11.469, 10.066, 7.509], [2.815, 7.725, 12.006], [6.426, 4.939, 8.655], [12.828, 13.887, 0.101], [5.572, 2.038, 4.874], [3.782, 2.357, 10.408], [2.483, 4.366, 7.676], [0.995, 6.263, 0.238], [9.923, 3.536, 9.813], [7.031, 3.504, 12.081], [3.433, 11.613, 12.18], [12.624, 4.318, 7.723], [11.558, 7.35, 10.342], [7.049, 1.132, 8.918], [11.912, 6.163, 14.002], [0.559, 2.496, 5.268], [9.218, 14.31, 12.441], [12.756, 6.832, 5.028], [9.48, 6.654, 7.016], [4.789, 6.53, 6.13], [0.152, 12.99, 8.441], [0.142, 10.167, 14.122], [3.088, 0.46, 7.508], [1.572, 7.945, 3.482]]}}, "structure_relaxed_by_dft": {"cubic_cell_side_angstrom": 14.497, "positions_angstrom": {"Ge": [[13.25, 6.203, 9.294], [13.881, 1.017, 12.898], [10.308, 8.343, 8.619], [2.358, 11.07, 14.288], [7.521, 3.225, 9.767], [14.321, 12.739, 6.143], [10.224, 4.578, 7.808], [6.828, 0.3, 3.743], [10.274, 4.777, 0.614]], "In": [[0.023, 0.273, 2.306], [11.817, 9.284, 5.022], [12.187, 13.882, 9.495], [13.427, 10.705, 9.384], [9.191, 0.916, 7.034]], "Sb": [[5.353, 3.048, 2.457], [13.747, 7.233, 2.595], [3.345, 8.551, 6.688], [9.314, 12.022, 11.116], [8.259, 10.933, 3.197], [1.006, 2.564, 8.125], [10.687, 0.622, 1.042], [1.304, 5.078, 5.214], [3.002, 0.334, 14.28], [6.916, 9.297, 7.308], [4.77, 5.015, 11.486], [9.533, 8.591, 0.998], [6.771, 14.176, 12.725], [4.821, 12.299, 5.886], [5.645, 10.594, 13.413], [12.157, 3.902, 4.287], [12.428, 4.24, 12.299], [4.819, 6.727, 3.508], [0.318, 7.962, 12.747], [1.041, 10.558, 3.582], [3.398, 6.728, 0.031], [4.835, 3.065, 7.805], [8.477, 6.617, 12.226]], "Se": [[12.406, 11.948, 11.383], [0.892, 9.017, 9.565], [3.989, 9.823, 0.924], [3.102, 4.733, 3.28], [3.883, 4.227, 13.805], [9.795, 13.143, 8.793], [5.374, 12.924, 3.405], [6.47, 12.634, 0.29], [10.118, 4.797, 2.945], [12.967, 10.595, 3.075], [1.385, 0.011, 12.23], [9.294, 8.927, 4.555], [11.958, 0.71, 6.913], [0.035, 7.592, 7.881], [6.619, 12.307, 10.912], [9.207, 9.021, 12.939], [8.132, 5.754, 0.165], [9.321, 3.4, 6.027], [7.352, 1.37, 1.683], [4.693, 9.489, 8.678], [5.966, 7.266, 12.175], [8.901, 14.232, 4.689], [12.188, 1.402, 3.13], [10.076, 11.159, 1.341], [7.071, 9.048, 1.745], [10.238, 2.671, 13.949], [1.855, 1.936, 1.451], [12.021, 13.161, 5.681], [7.236, 11.812, 6.737], [0.594, 10.494, 6.15], [12.595, 1.498, 10.988], [14.249, 4.622, 2.829], [1.207, 13.802, 4.567], [2.105, 12.94, 1.307], [14.151, 3.138, 13.884], [8.351, 9.3, 9.576], [4.348, 10.009, 4.739], [0.052, 5.272, 11.02], [6.797, 5.092, 3.195], [11.498, 10.152, 7.572], [2.864, 7.832, 12.194], [6.46, 5.018, 8.666], [12.937, 13.963, 0.083], [5.41, 1.87, 4.8], [3.943, 1.895, 10.011], [2.545, 4.651, 7.892], [0.828, 6.269, 0.186], [9.844, 3.59, 9.925], [6.682, 3.271, 11.975], [3.486, 11.765, 12.339], [12.613, 4.411, 7.862], [11.566, 7.47, 10.437], [7.057, 1.171, 8.622], [11.943, 6.158, 14.132], [0.602, 2.613, 5.524], [9.381, 14.286, 12.549], [12.827, 6.879, 5.079], [9.521, 6.73, 7.072], [5.019, 6.612, 6.097], [0.096, 13.05, 8.514], [0.189, 10.231, 14.163], [2.937, 0.744, 8.195], [1.629, 8.006, 3.35]]}}, "run_times": ["melt and quench on a learned NEP in LAMMPS, and an anneal on PET-MAD-S 1.6, 6 runs (100 atoms): 1,105 to 1,204 s each on 4 vCPUs (AMD EPYC).", "r²SCAN+rVV10 relaxation in VASP, 6 runs (100 atoms): 824 to 1,735 s each on 16 vCPUs (AMD EPYC).", "r²SCAN response to a field in VASP, with no result: 100 s on 16 vCPUs (Intel Xeon).", "r²SCAN+rVV10 elastic constants in VASP, 6 runs (100 atoms): 727 to 1,168 s each on 16 vCPUs (AMD EPYC, Intel Xeon).", "HSE06 levels in VASP, 4 runs (100 atoms): 175 to 260 s each on 16 vCPUs (AMD EPYC).", "r²SCAN optical spectrum in VASP, 4 runs (100 atoms): 334 to 830 s each on 16 vCPUs (AMD EPYC, Intel Xeon).", "r²SCAN response to a field in VASP, 3 runs (100 atoms): 2,503 to 3,694 s each on 16 vCPUs (AMD EPYC, Intel Xeon).", "r²SCAN+rVV10 force constants in VASP, 3 runs (100 atoms): 423 to 725 s each on 16 vCPUs (AMD EPYC, Intel Xeon)."]}